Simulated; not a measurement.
{"formula": "TmCrO3", "space_group": "Pnma", "property": "phonon spectrum", "method": {"name": "harmonic phonons by finite displacements in r²SCAN+U", "program": "Our DFT code for the forces and phonopy 4.13 for the interpolation, with our own scripts for the force constants and sums", "known_error": "In our tests of r²SCAN on magnetic insulators, mostly with a U, the highest optical frequency at Γ, without any longitudinal shift, was typically 1% from the measured one and at worst 35% (17 crystals), and the entropy, which lacks the spins' part, up to 22% too low (4)."}, "notes": ["The force constants are from frozen waves at 8 distinct wavevectors, on a superlattice that is at least 10 Å across.", "The LO–TO splitting is from Born charges and ε∞ found by perturbation theory in our DFT code with PBEsol+U, on the crystal as relaxed in PBEsol+U, with a U of 2.8 eV on Cr, so the longitudinal modes and the highest frequency are less sure than the rest.", "The sums over the modes are given whether or not the crystal survives to each temperature, and leave out anharmonicity, thermal expansion and the spins' part.", "The sums also lack the part of the 4f electrons that are held in the core.", "An instability between the calculated wavevectors could be missed, as could a weak one to a uniform strain.", "The Debye temperature is that of a Debye spectrum with the same mean frequency, and can lie far from the usual one, which rests on the sound waves.", "The dispersion's lines are in the reciprocal axes of the conventional cell, and run from Γ up to the wave that doubles the primitive cell. A point with * is interpolated, which is least sure for the lowest branches, and can make a real mode imaginary. At ζ = 0 the longitudinal modes have their shift for that direction.", "Wavevectors q are in the reciprocal axes of the conventional cell.", "Our tests of these vibrations against measurement had no crystal with a partly filled 4f shell in the core.", "The remaining notes are on the crystal's structure and ground state.", "Tm is calculated as trivalent, with its 4f electrons held in the core, so their moment and levels are left out. Its PAW file is pslibrary's, regenerated with an added f projector that was set by agreement with VASP.", "Tm's empty 4f level may really lie below the conduction band, and narrow the gap.", "In our tests on oxides, the gap in r²SCAN with a U missed measured ones by 0.5 eV on average, and was about as often too wide as too narrow.", "r²SCAN+U can choose the wrong magnetic order, or give one to a crystal that really has none."], "caution": "The crystal's structure or ground state is in some doubt; see the notes after the results.", "values": {"has_imaginary_modes": false, "highest_frequency_cm-1": 711, "optical_frequencies_at_gamma_cm-1": [83, 110, 115, 121, 122, 134, 136, 139, 166, 167, 184, 185, 208, 214, 257, 263, 285, 291, 297, 324, 325, 336, 339, 342, 352, 354, 371, 376, 378, 385, 390, 413, 415, 436, 445, 449, 462, 487, 491, 507, 507, 515, 535, 544, 549, 557, 563, 563, 563, 567, 571, 578, 579, 582, 676, 692, 707], "frequencies_at_zone_boundary_cm-1": {"q = (0, 1/2, 0)": [68, 68, 80, 80, 101, 101, 112, 112, 136, 136, 151, 151, 180, 180, 208, 208, 249, 249, 274, 274, 293, 293, 311, 311, 330, 330, 348, 348, 373, 373, 375, 375, 398, 398, 411, 411, 431, 431, 465, 465, 505, 505, 507, 507, 544, 544, 548, 548, 551, 551, 563, 563, 575, 575, 575, 575, 695, 695, 704, 704], "q = (1/2, 1/2, 0)": [83, 83, 83, 83, 108, 108, 108, 108, 141, 141, 141, 141, 226, 226, 226, 226, 266, 266, 266, 266, 288, 288, 288, 288, 312, 312, 312, 312, 378, 378, 378, 378, 403, 403, 403, 403, 459, 459, 459, 459, 492, 492, 492, 492, 560, 560, 560, 560, 567, 567, 567, 567, 573, 573, 573, 573, 709, 709, 709, 709], "q = (0, 0, 1/2)": [85, 85, 97, 97, 102, 102, 106, 106, 125, 125, 148, 148, 188, 188, 244, 244, 260, 260, 260, 260, 269, 269, 302, 302, 331, 331, 335, 335, 351, 351, 370, 370, 407, 407, 423, 423, 436, 436, 468, 468, 476, 476, 505, 505, 544, 544, 550, 550, 565, 565, 568, 568, 575, 575, 596, 596, 699, 699, 703, 703], "q = (1/2, 0, 1/2)": [87, 87, 92, 92, 100, 100, 104, 104, 128, 128, 170, 170, 197, 197, 225, 225, 250, 250, 256, 256, 267, 267, 293, 293, 305, 305, 338, 338, 364, 364, 395, 395, 403, 403, 429, 429, 447, 447, 459, 459, 481, 481, 491, 491, 535, 535, 552, 552, 559, 559, 567, 567, 571, 571, 601, 601, 680, 680, 694, 694], "q = (1/2, 0, 0)": [89, 89, 93, 93, 110, 110, 116, 116, 131, 131, 140, 140, 178, 178, 245, 245, 247, 247, 269, 269, 291, 291, 301, 301, 312, 312, 330, 330, 359, 359, 375, 375, 399, 399, 431, 431, 431, 431, 476, 476, 484, 484, 498, 498, 556, 556, 558, 558, 565, 565, 568, 568, 571, 571, 580, 580, 699, 699, 707, 707], "q = (1/2, 1/2, 1/2)": [90, 90, 90, 90, 101, 101, 101, 101, 144, 144, 144, 144, 235, 235, 235, 235, 248, 248, 248, 248, 271, 271, 271, 271, 320, 320, 320, 320, 380, 380, 380, 380, 418, 418, 418, 418, 452, 452, 452, 452, 486, 486, 486, 486, 544, 544, 544, 544, 571, 571, 571, 571, 582, 582, 582, 582, 694, 694, 694, 694], "q = (0, 1/2, 1/2)": [94, 94, 97, 97, 109, 109, 111, 111, 120, 120, 132, 132, 224, 224, 229, 229, 262, 262, 266, 266, 280, 280, 288, 288, 310, 310, 339, 339, 362, 362, 365, 365, 408, 408, 408, 408, 446, 446, 465, 465, 489, 489, 498, 498, 543, 543, 551, 551, 565, 565, 569, 569, 573, 573, 600, 600, 702, 702, 708, 708]}, "dispersion_cm-1": {"(ζ, 0, 0)": {"ζ = 0": [0, 0, 0, 83, 110, 115, 122, 122, 134, 136, 139, 166, 167, 184, 185, 208, 233, 257, 263, 285, 294, 297, 325, 325, 336, 339, 342, 352, 354, 371, 376, 378, 387, 390, 413, 436, 445, 449, 455, 462, 487, 491, 507, 515, 535, 535, 544, 549, 563, 563, 563, 567, 571, 575, 578, 582, 676, 692, 707, 707], "ζ = 1/4*": [55, 56, 87, 91, 111, 112, 117, 121, 122, 136, 136, 156, 168, 193, 204, 231, 234, 244, 266, 272, 298, 302, 316, 319, 319, 322, 342, 343, 352, 369, 376, 377, 391, 393, 420, 432, 434, 441, 466, 475, 486, 487, 504, 505, 542, 547, 548, 554, 562, 562, 567, 573, 573, 574, 577, 581, 682, 699, 708, 708], "ζ = 1/2": [89, 89, 93, 93, 110, 110, 116, 116, 131, 131, 140, 140, 178, 178, 245, 245, 247, 247, 269, 269, 291, 291, 301, 301, 312, 312, 330, 330, 359, 359, 375, 375, 399, 399, 431, 431, 431, 431, 476, 476, 484, 484, 498, 498, 556, 556, 558, 558, 565, 565, 568, 568, 571, 571, 580, 580, 699, 699, 707, 707]}, "(0, ζ, 0)": {"ζ = 0": [0, 0, 0, 83, 110, 115, 121, 122, 134, 136, 139, 167, 184, 185, 202, 214, 217, 257, 263, 285, 291, 297, 324, 325, 336, 339, 342, 354, 369, 375, 376, 378, 385, 390, 413, 415, 436, 445, 449, 487, 491, 505, 507, 507, 515, 535, 544, 549, 557, 563, 563, 567, 571, 578, 579, 582, 676, 690, 692, 707], "ζ = 1/4*": [36, 43, 67, 85, 106, 107, 110, 118, 134, 140, 142, 161, 182, 183, 204, 213, 226, 264, 273, 281, 281, 293, 307, 325, 332, 342, 344, 353, 370, 372, 376, 380, 384, 397, 410, 420, 427, 442, 451, 478, 499, 505, 506, 513, 522, 538, 549, 551, 552, 557, 567, 570, 571, 573, 577, 580, 685, 693, 696, 707], "ζ = 1/2": [68, 68, 80, 80, 101, 101, 112, 112, 136, 136, 151, 151, 180, 180, 208, 208, 249, 249, 274, 274, 293, 293, 311, 311, 330, 330, 348, 348, 373, 373, 375, 375, 398, 398, 411, 411, 431, 431, 465, 465, 505, 505, 507, 507, 544, 544, 548, 548, 551, 551, 563, 563, 575, 575, 575, 575, 695, 695, 704, 704]}, "(0, 0, ζ)": {"ζ = 0": [0, 0, 0, 83, 110, 115, 121, 122, 134, 136, 139, 166, 167, 185, 208, 214, 223, 257, 263, 285, 291, 297, 324, 325, 336, 342, 352, 354, 356, 371, 376, 380, 385, 390, 413, 415, 444, 445, 449, 462, 491, 507, 507, 515, 535, 544, 545, 551, 557, 563, 563, 563, 567, 571, 578, 579, 676, 692, 696, 707], "ζ = 1/4*": [49, 58, 92, 95, 97, 117, 117, 118, 122, 128, 133, 161, 169, 211, 223, 227, 228, 230, 265, 270, 288, 310, 313, 315, 326, 332, 340, 350, 358, 365, 370, 377, 394, 399, 414, 419, 437, 449, 455, 455, 488, 499, 501, 508, 540, 541, 548, 552, 562, 563, 564, 568, 571, 572, 585, 592, 685, 695, 698, 709], "ζ = 1/2": [85, 85, 97, 97, 102, 102, 106, 106, 125, 125, 148, 148, 188, 188, 244, 244, 260, 260, 260, 260, 269, 269, 302, 302, 331, 331, 335, 335, 351, 351, 370, 370, 407, 407, 423, 423, 436, 436, 468, 468, 476, 476, 505, 505, 544, 544, 550, 550, 565, 565, 568, 568, 575, 575, 596, 596, 699, 699, 703, 703]}}, "density_of_states": {"bin_width_cm-1": 40, "percent_of_modes": [0, 2, 12, 6, 2, 5, 8, 8, 5, 8, 6, 5, 6, 7, 13, 0, 0, 7]}, "mean_frequency_cm-1": 369, "mean_frequency_by_element_cm-1": {"Tm": 135, "Cr": 334, "O": 459}, "debye_temperature_of_the_mean_frequency_K": 709, "widest_gap_cm-1": 75, "branch_groups": [{"branches": 56, "range_cm-1": [0, 601], "kinetic_energy_percent": {"O": 58, "Tm": 21, "Cr": 21}}, {"branches": 4, "range_cm-1": [676, 711], "kinetic_energy_percent": {"O": 93}}], "zero_point_energy_meV_per_atom": 68.7, "vibrational_free_energy_meV_per_atom": {"50 K": 69, "100 K": 67, "200 K": 59, "298 K": 44, "600 K": -38, "1000 K": -202}, "vibrational_entropy_J_per_K_mol_atoms": {"50 K": 1.1, "100 K": 4.2, "200 K": 11.5, "298 K": 18.2, "600 K": 33.1, "1000 K": 45.2}, "isochoric_heat_capacity_J_per_K_mol_atoms": {"50 K": 2.6, "100 K": 6.9, "200 K": 14.5, "298 K": 18.8, "600 K": 23.1, "1000 K": 24.2}, "isochoric_specific_heat_at_298_K_J_per_g_K": 0.349, "mean_on_site_force_constant_N_per_m": {"Tm": 239, "Cr": 387, "O": 219}, "rms_displacement_along_one_axis_at_298_K_Å": {"Tm": 0.062, "Cr": 0.052, "O": 0.07}, "rms_displacement_along_one_axis_at_0_K_Å": {"Tm": 0.03, "Cr": 0.034, "O": 0.052}, "rms_displacement_by_axis_at_298_K_Å": {"Tm": {"a": 0.056, "b": 0.066, "c": 0.063}, "Cr": {"a": 0.051, "b": 0.052, "c": 0.053}, "O": {"a": 0.067, "b": 0.073, "c": 0.069}}}, "structure": {"cell": {"a": 5.503, "b": 7.476, "c": 5.169}, "sites": [["Tm", "4c", 0.072, 0.25, 0.4791], ["Cr", "4a", 0, 0, 0], ["O", "4c", 0.4578, 0.25, 0.6168], ["O", "8d", 0.1955, 0.5589, 0.6896]], "relaxed_in": "r²SCAN+U (U = 1 eV on Cr)", "starting_structure": "a calculated one from the Materials Project"}, "ground_state": {"method": "r²SCAN+U", "program": "our DFT code", "energy_above_hull_meV_per_atom": 0, "magnetic_order_without_4f_moments": "antiferromagnetic"}, "notes_on_the_results": {"notes": ["The optical frequencies at Γ are without the shift of the longitudinal modes, which takes none above the highest.", "The zone's boundary is listed only where a wave doubles the cell. The softest mode there has 73% of its kinetic energy on Tm, 14% on O and 13% on Cr, and moves the atoms mostly along c. Tm moves furthest.", "The forces are those of its calculated antiferromagnetic order at 0 K.", "The remaining notes are on the crystal's structure and ground state.", "Learned potentials relaxed some other structures of this formula and put them higher, and DFT didn't calculate them, so one may still be lower."]}, "run_times": {"this_property": ["Our DFT code, r²SCAN+U single point, 81 runs (spin-polarised): from 18 s (20 atoms, 96 k-points) to 94 s (40 atoms, 48 k-points) on 16 vCPUs, summing to 73 min.", "Our DFT code, PBEsol+U single point (20 atoms, 54 k-points, spin-polarised): 28 s on 4 vCPUs (AMD EPYC).", "Our DFT code, PBEsol+U single point (20 atoms, 200 k-points, spin-polarised): 20 s on 16 vCPUs (AMD EPYC).", "Our DFT code, PBEsol+U relaxation (20 atoms, 54 k-points, spin-polarised, 7 steps): 43 s on 16 vCPUs (AMD EPYC).", "Our DFT code, PBEsol+U single point with band energies, 2 runs (20 atoms, 200 k-points, spin-polarised): 27 s (bands at 56 k-points) and 31 s (bands at 101 k-points) on 16 vCPUs (AMD EPYC).", "Our DFT code, PBEsol+U DFPT permittivity and Born charges with their ground state (20 atoms, 72 k-points, 288-point k-mesh for the field's response in a reduced basis, spin-polarised): 4.2 min on 16 vCPUs (AMD EPYC).", "phonopy, phonon spectrum and thermal properties from given force constants (20 atoms): 4 s on 4 vCPUs (AMD EPYC).", "phonopy, phonon density of states from given force constants (20 atoms): 2 s on 4 vCPUs (AMD EPYC).", "phonopy, phonon dispersion from given force constants (20 atoms): 2 s on 4 vCPUs (AMD EPYC).", "Together these used 21 vCPU-hours."]}}